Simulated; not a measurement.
{"formula": "MgCo5Zn7", "space_group": "Imm2", "property": "orbital make-up of the electronic states", "method": {"name": "r²SCAN, with Löwdin's projections of the states", "program": "our DFT code", "known_error": "In our tests on 61 crystals, our DFT code and VASP agreed within 0.05 eV on a centre and 1 point on a share nine times in ten, but another choice of orbitals often changes a share by 10 to 60% of itself, and typically moves a centre by 0.1 eV, or by 0.3 for an early metal's d and 0.7 for a metal's p."}, "notes": ["Our DFT code projects the states on free atoms' orbitals, made orthogonal by Löwdin's method, and our own script averages over energy, so counts and shares are approximate.", "A shell's centre is the mean energy of the middle 80% of its filled states, over all its element's atoms, and its marks are the means around their 10% and 90% points. Its count includes its share of the bonds, so a formally empty shell has one too.", "In our tests against measurement (in arXiv:1505.05245 and arXiv:2007.11150), r²SCAN put the d states of Zn and Cd 1.6 to 3.2 eV too high.", "Energies are from the Fermi level, and states are counted down to −12 eV, or −17 for Zn 3d. A shell may have gaps between its marks, so its centre is a mean and needn't be a level. Weight in a distant band can pull a mark far out, and the centre too.", "Densities of states are of both spins, and are converged to about 5%, except beside narrow peaks and in dips. Those at the Fermi level are averaged over about 0.1 eV, so beside a steep edge they take in its tail.", "The remaining notes are on the crystal's structure and ground state.", "r²SCAN puts the magnetic metals Cr, Fe and Co too low in energy beside many of their compounds, so one that has been made can seem unstable, most of all where that element is among its competing phases.", "r²SCAN can give a metal moments that are too large, or that the real one lacks, and can choose the wrong order."], "caution": "Some of these results are doubtful; see the notes after them.", "structure": {"cell": {"a": 4.872, "b": 8.415, "c": 8.499}, "sites": [["Mg", "2a", 0, 0, 0], ["Co", "2b", 0, 0.5, 0.2898], ["Co", "8e", 0.2452, 0.2441, 0.7808], ["Zn", "2a", 0, 0, 0.3395], ["Zn", "2a", 0, 0, 0.6813], ["Zn", "2b", 0, 0.5, 0.7561], ["Zn", "4d", 0, 0.2944, 0.527], ["Zn", "4d", 0, 0.3371, 0.0317]], "relaxed_in": "r²SCAN", "starting_structure": "a calculated one from the Alexandria database"}, "values": {"filled_shells": {"Co 3d": {"electrons_per_atom": 8.0, "centre_eV": -2.32, "lower_mark_eV": -4.2, "upper_mark_eV": -0.8}, "Zn 3d": {"electrons_per_atom": 10.0, "centre_eV": -7.48, "lower_mark_eV": -8.0, "upper_mark_eV": -7.0}}, "states_at_the_fermi_level_per_eV_per_atom": 0.3, "mean_states_per_eV_per_atom_in_ranges_from_the_fermi_level": {"−1.5 to 0 eV": 0.7, "−0.3 to 0 eV": 0.44, "0 to 0.3 eV": 0.36, "0 to 1.5 eV": 0.55}, "shares_at_the_fermi_level_percent": {"Co 3d": 47, "Zn 3d": 1, "the rest": 52}, "states_at_the_fermi_level_per_eV_per_atom_of_its_element": {"Co 3d": 0.36, "Zn 3d": 0.006}}, "ground_state": {"method": "r²SCAN", "program": "our DFT code", "energy_above_hull_meV_per_atom": 45, "magnetic_order": "ferromagnetic"}, "notes_on_the_results": {"notes": ["Within 1.5 eV of the Fermi level the density of states, per eV and atom and averaged over about 0.1 eV, is highest (0.94) at +1.15 eV. It stays above half of that from +0.28 to +1.43 eV. Within 1.5 eV of the Fermi level it is lowest (0.29) at +0.05 eV.", "The rest of the states lies in shells that aren't named, such as most elements' outer s, or in no orbital, as between the atoms. At the Fermi level it is so large that the named shells are a poor description. Most metals' empty p shells aren't projected on, so their neighbours' counts and shares take in part of that weight."]}, "run_times": {"this_property": ["Our DFT code, r²SCAN single point with density of states (13 atoms, 9×9×9 k-mesh, 16×16×16 k-mesh for the density of states, spin-polarised): 12 min on 16 vCPUs (Intel Xeon)."]}}